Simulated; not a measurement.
{"fragment": "cyclo[CCCH2CHCCCHCH]", "formula": "C8H5", "face": "Ir(100)", "about": "Part of a network of reactions for the thermal atomic layer deposition of Ir on itself. The slab was cut from the crystal at rev-vdW-DF2's lattice (a = 3.859 Å), and is 7.7 Å thick, with its lowest 60% of atoms held. In rev-vdW-DF2 its surface energy is 22% above that of the lowest face that was tried, (111). In rev-vdW-DF2's tests of this slab with Cl, CO and an adatom, a finer k-mesh than the energies' moved an energy of adsorption by up to 0.009 eV (0.5%), a wider cell (where the site was the same) by 0.02 eV (0.9%), and more held layers by 0.06 eV (3.3%), where the percentages are of those energies' mean size. This face is as it was cut. A real clean Ir(100) takes on a denser, nearly hexagonal top layer, which many adsorbates undo, and which wasn't calculated.", "method": "Plane-wave PAW DFT. rev-vdW-DF2 made the structures and vibrations, from starts that learned potentials proposed, and r²SCAN+rVV10, optB88-vdW and RPBE are single points on those structures. optB88-vdW is close kin to rev-vdW-DF2, so their agreement shows little, and RPBE has no dispersion, so it binds large fragments too weakly. A star marks what is adsorbed. Each fragment is alone in its cell on a clean face, where a film that grows is crowded and rough. Energies are electronic, with no zero-point energy unless they say so. The slab is Ir80, with its lowest 48 atoms held, in a cell of 1.19 nm² by 25 Å, with a dipole correction. Its k-mesh is 2×2 shifted for structures and 3×3 shifted for energies, which are extrapolated from a Gaussian smearing of 0.2 eV. Each energy had a search for lower electronic states. rev-vdW-DF2's also tested for a magnet, and the other methods have spin only where it found one. Free molecules and solids were relaxed in rev-vdW-DF2 too, in cells and meshes of their own, and each method has one cutoff for them and the slab. Atoms count as bonded within 1.22 times the sum of their covalent radii plus 0.1 Å, and hollows of different stacking aren't told apart. Wavenumbers are with the slab held still, so by the reduced mass the stretch of a bond to one of its atoms is too low, by up to about half where that atom is much the lighter.", "search": "The learned potential PET-MAD relaxed 112 starts, which were made by docking it at random sites. It then tried 96 changes to the lowest. Another learned potential relaxed 144 more starts. DFT relaxed 2 of the proposed structures.", "known_errors": ["Against 9 binding energies of H, O and small molecules on Ru, Rh and Ir, derived from measurements, the mean absolute error was 0.33 eV (29% of the mean size) in rev-vdW-DF2, 0.49 (43%) in r²SCAN+rVV10, 0.33 (29%) in optB88-vdW and 0.29 (25%) in RPBE. In rev-vdW-DF2, all of them were too strong. RPBE's error is mostly that of NH₃ and two alkanes, which it binds too weakly or not at all. In rev-vdW-DF2, 7 differences between them of over 0.2 eV (0.61 on average) were 25% off, and 100% had the right sign. So rev-vdW-DF2 missed our pass mark (0.2 eV and 25%, with differences under 50% off and 85% right in sign). Trends between faces are barely tested. No measured case had a halogen, a precursor or a large ligand, or was on Mo or a compound.", "A random 75 early fragments were searched again, about three times as hard and from another seed. In rev-vdW-DF2 that found a state over 0.1 eV lower (3% of a mean formation energy) in 6 of them, by at most 0.8 eV. The larger ones among them had had about 50 to 65 starts on PET-MAD, where later ones have 112."], "first_starts_that_became_something_else_on_PET-MAD": {"cyclo[CCCCH2CHCCCH]* + H*": 3, "cyclo[C(C)CCHCCCHCH2]* + H*": 3, "cyclo[C(CHCH)CCCHCH2C]*": 1, "cyclo[CCCCH2CCCHCH]* + H*": 1, "others": 4}, "formation_energy_eV": {"reaction": "8 CH4(g) → cyclo[CCCH2CHCCCHCH]* + 13.5 H2(g)", "rev-vdW-DF2": 7.4, "r²SCAN+rVV10": 8.19, "optB88-vdW": 7.67, "RPBE": 10.27, "range": "2.87 eV, 34% of their mean size (0.79 eV without RPBE)", "signs": "agree"}, "in_rev-vdW-DF2": {"bonded": "C to 2 Ir (×4); C to 1 Ir (×3)", "bonds_to_the_slab_Å": {"C1–Ir(s)": [2.08, 2.17], "C2–Ir(s)": [2.06, 2.15], "C3–Ir(s)": [2.17], "C8–Ir(s)": [2.08, 2.16], "C9–Ir(s)": [2.05, 2.17], "C10–Ir(s)": [2.18], "C12–Ir(s)": [2.19]}, "own_bonds_Å": {"C1–C2": 1.44, "C2–C3": 1.45, "C3–C5": 1.53, "C5–C8": 1.53, "C8–C9": 1.44, "C9–C10": 1.46, "C1–C12": 1.46, "C10–C12": 1.44}, "bader_charge_e": -0.66, "bader_charges_e": {"C1": -0.2, "C2": -0.21, "C3": -0.07, "C5": 0.06, "C8": -0.2, "C9": -0.21, "C10": -0.06, "C12": -0.06}, "work_function_eV": {"clean": 5.81, "with_it": 4.8}, "d_band_centre_of_the_bonded_atoms_when_clean_eV": -2.02, "largest_move_of_a_slab_atom_Å": 0.32, "wavenumbers_cm-1": "191 239 255 281 330 356 393 416 425 439 478 537 621 637 729 785 811 839 858 871 914 916 987 1021 1065 1116 1160 1211 1281 1286 1302 1338 1358 1408 2919 2999 3048 3051 3062", "poses_and_their_eV_above_it_on_the_structures_mesh": [["C to 2 Ir (×4); C to 1 Ir (×3)", 0.0], ["C to 2 Ir (×4); C to 1 Ir", 0.52]], "structure_Å": "C1 0.00 0.00 1.58; C2 0.02 1.44 1.57; C3 0.91 2.40 2.20; H4 0.49 3.38 2.42; C5 2.27 2.03 2.80; H6 2.23 1.38 3.68; H7 2.79 2.96 3.07; C8 2.93 1.35 1.60; C9 2.99 -0.08 1.55; C10 2.20 -1.04 2.31; H11 2.67 -1.95 2.69; C12 0.76 -0.99 2.33; H13 0.24 -1.87 2.72; Ir(s) 1.46 -0.92 0.26; Ir(s) -1.28 -0.72 0.10; Ir(s) 1.51 2.07 0.14; Ir(s) -1.28 2.02 0.08; Ir(s) 4.21 2.01 0.09; Ir(s) 4.25 -0.74 0.08"}, "run_times": ["a search for a fragment's poses with the learned potential PET-MAD (93 atoms): 849 s on 16 vCPUs (Intel Xeon).", "relaxations with a learned potential, and not DFT (93 atoms): 28 s on one shared H100.", "rev-vdW-DF2 relaxation of a slab, 3 runs (80 to 93 atoms): 58 to 212 s each on 16 vCPUs (AMD EPYC, Intel Xeon).", "rev-vdW-DF2 single point on a slab, with a search for lower electronic states, 3 runs (80 to 93 atoms): 29 to 641 s each on 16 vCPUs (AMD EPYC, Intel Xeon).", "r²SCAN+rVV10 single point on a slab, with a search for lower electronic states, 2 runs (80 to 93 atoms): 193 to 520 s each on 16 vCPUs (AMD EPYC, Intel Xeon).", "optB88-vdW single point on a slab, with a search for lower electronic states, 2 runs (80 to 93 atoms): 49 to 95 s each on 16 vCPUs (AMD EPYC).", "RPBE single point on a slab, with a search for lower electronic states, 2 runs (80 to 93 atoms): 56 to 63 s each on 16 vCPUs (AMD EPYC).", "rev-vdW-DF2 force constants of an adsorbate by finite differences in the DFT code, 3 runs (93 atoms): 567 to 1,308 s each on 16 vCPUs (AMD EPYC, Intel Xeon)."]}